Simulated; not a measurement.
{"formula": "C12H9Br2O4P", "space_group": "Pc", "property": "refractive index and optical absorption", "method": {"name": "r²SCAN+rVV10 by independent particles, moved to HSE06's gap, without excitons, local fields, phonons or spin–orbit coupling", "program": "dft", "known_error": "In our tests on 54 crystals with direct gaps over 1.2 eV, it missed the refractive index measured below the gap by 3% on average, while Abbe numbers were about a quarter too high, and absorption near the edge was often only half the measured."}, "notes": ["Local fields would lower the index and the absorption most for light polarised perpendicular to its chains.", "Coordinates of k are in the reciprocal axes of the conventional cell.", "The remaining notes are on the crystal's structure and ground state.", "The gap in r²SCAN+rVV10 is typically 20 to 30% too narrow, by our tests."], "values": {"refractive_index_at_long_wavelengths": 1.77, "electronic_permittivity": 3.13, "refractive_index_at_589_nm": 1.81, "refractive_index_at_589_nm_by_polarisation": {"along b": 1.76, "at 37° from a": 1.82, "at 18° from c": 1.86}, "birefringence_at_long_wavelengths": 0.09, "birefringence_at_589_nm": 0.101, "abbe_number": 27, "onset_of_direct_absorption_at_1_per_μm_eV": 5.05, "onset_above_band_gap_eV": 0.06, "onset_of_direct_absorption_at_10_per_μm_eV": 5.16, "direct_absorption_at_589_nm_per_μm": 0, "efficiency_of_an_ideal_solar_cell_0.5_μm_thick_by_direct_absorption_percent": 0.0}, "structure": {"cell": {"a": 11.548, "b": 4.662, "c": 12.778, "beta": 109.63}, "sites": [["C", "2a", 0, 0.0091, 0], ["C", "2a", 0.0387, 0.1637, 0.0988], ["C", "2a", 0.2897, 0.1006, 0.3839], ["C", "2a", 0.3309, 0.0347, 0.8062], ["C", "2a", 0.3611, 0.3131, 0.4512], ["C", "2a", 0.4419, 0.0447, 0.2945], ["C", "2a", 0.473, 0.3905, 0.4407], ["C", "2a", 0.5133, 0.2578, 0.3619], ["C", "2a", 0.8019, 0.2374, 0.9485], ["C", "2a", 0.8403, 0.3899, 0.0474], ["C", "2a", 0.8818, 0.0449, 0.9251], ["C", "2a", 0.9583, 0.3523, 0.1229], ["H", "2a", 0.0621, 0.1438, 0.4829], ["H", "2a", 0.1302, 0.135, 0.1581], ["H", "2a", 0.2029, 0.0408, 0.3926], ["H", "2a", 0.2759, 0.2042, 0.7551], ["H", "2a", 0.4732, 0.0607, 0.7335], ["H", "2a", 0.6001, 0.321, 0.3536], ["H", "2a", 0.6537, 0.0621, 0.6709], ["H", "2a", 0.7095, 0.2677, 0.8908], ["H", "2a", 0.8512, 0.0766, 0.3484], ["P", "2a", 0.6561, 0.4711, 0.1145], ["O", "2a", 0.5425, 0.3919, 0.0072], ["O", "2a", 0.6201, 0.2756, 0.6716], ["O", "2a", 0.6939, 0.2093, 0.1831], ["O", "2a", 0.7617, 0.4144, 0.5715], ["Br", "2a", 0.006, 0.4508, 0.7604], ["Br", "2a", 0.3055, 0.4989, 0.5571]], "relaxed_in": "r²SCAN+rVV10", "starting_structure": "a measured one from the Crystallography Open Database"}, "ground_state": {"method": "r²SCAN+rVV10", "program": "dft", "energy_above_hull_meV_per_atom": 205, "magnetic_order": "none"}, "notes_on_the_results": {"notes": ["Every transition is moved up by 0.80 eV, which makes the least direct gap 5.04 eV, as in HSE06. The band gap in HSE06 is 4.99 eV, and without phonons nothing is absorbed between the two.", "The transition across r²SCAN+rVV10's least direct gap, at the zone-boundary point k = (0, 0.5, 0), is weak: its Kane energy 2|p|²/m is 0.28 eV, as a mean over polarisations. The first transition at that point whose mean Kane energy is 1 eV or more lies 0.32 eV higher.", "The polarisations' onsets lie close together: their spread, from where one reaches 1 per μm to where all do, is 0.07 eV.", "Up to 12 eV, the mean ε₂, smoothed by 0.1 eV, has peaks of 6.5 at 5.7 eV, 1.8 at 9.5 eV and 3.5 at 11.0 eV.", "The onsets share the error of HSE06's gap. In our tests on crystals other than halides to which it gave 4 to 6 eV, HSE06 missed 14 measured band gaps by 0.4 eV on average, nearly always too narrow, and 28 edges of absorption by as much, either way.", "The remaining notes are on the crystal's structure and ground state.", "Its volume ends 5% smaller than in the measured structure from which it began. The calculation leaves out thermal and zero-point expansion."]}, "run_times": {"this_property": ["HSE06 single point with band energies (56 atoms, 12 k-points, bands at 6 k-points): 28 s on 32 vCPUs (Intel Xeon).", "r²SCAN+rVV10 single point with independent-particle optics (56 atoms, 24 k-points, 12-point k-mesh for the optics, 248 bands, k·p interpolation between the k-points): 55 s on 16 vCPUs (Intel Xeon).", "r²SCAN+rVV10 single point with independent-particle optics (56 atoms, 24 k-points, 1 k-point for the optics, 89 empty bands): 28 s on 16 vCPUs (AMD EPYC).", "Together these used 37 vCPU-minutes."]}}